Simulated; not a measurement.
{"formula": "Y2Pd3Zn5", "space_group": "C2/c", "property": "electric field gradients and quadrupole couplings", "method": {"name": "r²SCAN", "program": "our DFT code", "known_error": "In our tests on 74 crystals, 83 quadrupole couplings of various elements lay typically 10% from the measured ones, and within 25% four times in five, though small ones can be far off."}, "notes": ["The gradients are for atoms at rest. Vzz is the tensor's principal value of largest size. A coupling is the size of eQVzz/h, for the isotope's tabulated quadrupole moment Q (Stone, IAEA, INDC(NDS)-0833, 2021). A site's number counts its element's sites in the structure's order."], "caution": "Some of these results are doubtful; see the notes after them.", "structure": {"cell": {"a": 13.691, "b": 9.915, "c": 5.468, "beta": 107.52}, "sites": [["Y", "8f", 0.1488, 0.214, 0.1717], ["Pd", "4e", 0, 0.4696, 0.25], ["Pd", "8f", 0.1603, 0.0863, 0.6507], ["Zn", "4e", 0, -0.0143, 0.25], ["Zn", "8f", 0.075, 0.3135, 0.6263], ["Zn", "8f", 0.1881, 0.4993, 0.9854]], "relaxed_in": "r²SCAN", "starting_structure": "a calculated one from the Alexandria database"}, "values": {"sites": {"Y": {"Vzz_1e21_V_per_m2": 5.32, "asymmetry": 0.11}, "Pd1": {"Vzz_1e21_V_per_m2": -4.4, "asymmetry": 0.85, "isotope": "105Pd", "quadrupole_coupling_size_MHz": 70.2, "highest_NQR_line_MHz": 19.0}, "Pd2": {"Vzz_1e21_V_per_m2": 4.44, "asymmetry": 0.68, "isotope": "105Pd", "quadrupole_coupling_size_MHz": 70.9, "highest_NQR_line_MHz": 19.8}, "Zn1": {"Vzz_1e21_V_per_m2": 5.48, "asymmetry": 0.97, "isotope": "67Zn", "quadrupole_coupling_size_MHz": 16.2, "highest_NQR_line_MHz": 4.29}, "Zn2": {"Vzz_1e21_V_per_m2": -5.45, "asymmetry": 0.8, "Vzz_axis": "at 16° to its shortest bond (to Pd)", "isotope": "67Zn", "quadrupole_coupling_size_MHz": 16.1, "highest_NQR_line_MHz": 4.4}, "Zn3": {"Vzz_1e21_V_per_m2": 5.64, "asymmetry": 0.98, "isotope": "67Zn", "quadrupole_coupling_size_MHz": 16.6, "highest_NQR_line_MHz": 4.42}}}, "ground_state": {"method": "r²SCAN", "program": "our DFT code", "energy_above_hull_meV_per_atom": 54, "magnetic_order": "none"}, "notes_on_the_results": {"notes": ["The gradient at Pd1 and Pd2 is what is left of large parts that cancel. In our repeats of gradients over 0.3 × 10²¹ V/m² that passed our other checks, our DFT code's and VASP's sizes differed by over a quarter at 3 of 36 sites of Pd and 12 of 55 of Pt.", "At Y, Pd1 and Pd2, a coarser mesh of k-points may change the gradient by up to a quarter, or by 0.04 × 10²¹ V/m² where it is small.", "Where the asymmetry is near 1, Vzz's sign and axis say little.", "The remaining notes are on the crystal's structure and ground state.", "The crystal's relaxation moved far from the starting structure."]}, "run_times": {"this_property": ["Our DFT code, r²SCAN single point with electric field gradients, 2 runs (20 atoms): 21 s (288 k-points) and 85 s (588 k-points) on 16 vCPUs."]}}